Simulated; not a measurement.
{"film": "amorphous In–Ga oxide (In:Ga = 3:1)", "defect": "none", "method": "Plane-wave PAW DFT in VASP 6.6.1, with the potentials In_d, Ga_d_GW, Zn, O and H, at 450 eV, in a periodic amorphous cell of about 72 metal atoms, made self-consistent at the one k-point (¼, ¼, ¼). Each run begins with a rough one in PBEsol, which in a charged cell gives a BRMIX warning, as it starts from neutral atoms. Every run is a single point at a structure that r²SCAN relaxed in our DFT code, in a cell that a learned potential had quenched. The O K edge is the absorption of X-rays by one O's 1s electron, in the dipole approximation, as the mean of three polarisations. The cell is made self-consistent, without spin, with a whole 1s electron or half of one taken from that O and from the cell, in the meta-GGA r²SCAN or LAK. With that density held, the empty levels are found at four special k-points. A line's energy is its level, plus the cost in total energy of the whole hole in the same functional, plus one constant for each method, which puts crystalline ZnO's highest peak at 537.6 eV, the median of seven published spectra, which span 1.1 eV. Lines are Gaussians, 1 eV wide at half height, and there are no vibrations or excitations of a second electron. Everything is for 528 to 548 eV. The edge is where the cross-section first reaches 0.25 Mb, the mean energy is weighted by it, and a peak is a maximum that stands out by 3% of the highest. An initial-state shift is the depth of r²SCAN's 1s level with no hole, less the mean in the perfect cell. The O were drawn at random. In, Ga and Zn count as bonded to O within 2.65, 2.35 and 2.5 Å, and to H within 2.45, 2.2 and 2.25, and H to O within 1.3.", "film's_making": "The film is modelled by 8 cubic, periodic and stoichiometric cells of 180 atoms, with no surface and no hydrogen of their own. A learned potential cooled each from a melt, at 10 K/ps from 1,900 to 700 K, at no pressure. r²SCAN relaxed the cells to zero pressure, though a cube keeps a shear stress of about 1 GPa, and aged them: it put a vacancy (neutral, and +2) or a proton at each O, or a hydride beside each metal atom, relaxed, undid that and relaxed again, and kept any form that was over 0.04 eV lower with no O–O or metal–metal bond. A wider search can still find lower ones. A sputtered or ALD film isn't made so, and its structure may differ.", "known_errors": "At three sites in r²SCAN with a whole hole, a 3×3×3 mesh in place of the four k-points changed the cross-section by 1% on average, and moved the edge and peaks by at most 0.1 eV, though a faint peak can come or go. No larger cell was tried, and no second code has repeated a spectrum.", "lab_check": "Six measured peaks of crystalline β-Ga₂O₃, In₂O₃ and Mg(OH)₂ were compared with our nearest ones. On the scale that we had fixed beforehand, from the highest peaks of ZnO and MgO, r²SCAN's with a whole hole were 1.0 eV off on average, or 30% of the peaks' spacing, which misses our bar of 15%. That matched different peaks of MgO, so after seeing the spectra we set the scale here on ZnO alone. On it the miss is 0.5 eV (15%) with a whole hole in either functional, which is no fresh test. Half a hole does as well on the oxides, but gives no separate first peak in the hydroxide. The heights weren't checked, and we found no measured spectrum of a film like these or of a defect.", "series": "O K edges: perfect cells of amorphous In–Ga oxide (In:Ga = 3:1)", "cell": {"name": "cell 6", "atoms": "In54 Ga18 O108", "side_Å": 13.28, "film's_density_g/cm³": 6.51}, "atoms": [{"O": "atom 109", "neighbours_(and_how_many_O_each_metal_has)": "Ga at 2.02 Å (5 O), In at 2.19 Å (5 O), In at 2.30 Å (6 O), In at 2.37 Å (6 O)", "initial-state_shift_in_r²SCAN_eV": 0.39, "cross-section_in_Mb_at_every_0.5_eV_from_528_eV": {"r²SCAN, whole hole": "0.00 0.00 0.00 0.00 0.00 0.02 0.08 0.25 0.55 0.91 1.15 1.06 0.91 0.88 0.76 0.53 0.53 0.65 0.69 0.65 0.59 0.54 0.48 0.42 0.41 0.45 0.49 0.51 0.51 0.46 0.40 0.36 0.37 0.40 0.44 0.46 0.43 0.39 0.35 0.33 0.33"}, "peaks_in_eV_(and_Mb)": {"r²SCAN, whole hole": "533.1 (1.16), 536.9 (0.69), 541.7 (0.52), 545.5 (0.46)", "r²SCAN, half a hole": "533.2 (1.26), 536.5 (0.87), 541.7 (0.62), 545.2 (0.53)", "LAK, whole hole": "533.0 (1.13), 536.9 (0.67), 541.8 (0.50), 545.5 (0.46)"}, "edge_eV": {"r²SCAN, whole hole": 531.51, "r²SCAN, half a hole": 531.36, "LAK, whole hole": 531.45}, "mean_energy_eV": {"r²SCAN, whole hole": 538.34, "r²SCAN, half a hole": 538.4, "LAK, whole hole": 538.33}}, {"O": "atom 116", "neighbours_(and_how_many_O_each_metal_has)": "Ga at 1.89 Å (4 O), Ga at 1.93 Å (4 O), In at 2.30 Å (6 O), In at 2.32 Å (5 O)", "initial-state_shift_in_r²SCAN_eV": 0.8, "cross-section_in_Mb_at_every_0.5_eV_from_528_eV": {"r²SCAN, whole hole": "0.00 0.00 0.00 0.00 0.00 0.00 0.00 0.01 0.04 0.11 0.27 0.59 1.00 1.24 1.30 1.15 1.02 1.05 1.07 1.03 0.91 0.72 0.59 0.54 0.53 0.53 0.50 0.47 0.42 0.35 0.30 0.27 0.24 0.22 0.23 0.26 0.27 0.28 0.26 0.23 0.23"}, "peaks_in_eV_(and_Mb)": {"r²SCAN, whole hole": "534.9 (1.31), 536.9 (1.07), 546.3 (0.28)", "r²SCAN, half a hole": "537.5 (1.40)", "LAK, whole hole": "534.9 (1.30), 546.3 (0.28)"}, "edge_eV": {"r²SCAN, whole hole": 532.96, "r²SCAN, half a hole": 532.9, "LAK, whole hole": 532.94}, "mean_energy_eV": {"r²SCAN, whole hole": 538.28, "r²SCAN, half a hole": 538.68, "LAK, whole hole": 538.27}}, {"O": "atom 176", "neighbours_(and_how_many_O_each_metal_has)": "Ga at 1.86 Å (5 O), In at 2.15 Å (6 O), In at 2.15 Å (6 O), In at 2.27 Å (6 O)", "initial-state_shift_in_r²SCAN_eV": 0.02, "cross-section_in_Mb_at_every_0.5_eV_from_528_eV": {"r²SCAN, whole hole": "0.00 0.00 0.00 0.00 0.00 0.01 0.02 0.07 0.18 0.36 0.61 0.91 1.16 1.10 0.74 0.48 0.43 0.47 0.52 0.63 0.74 0.75 0.74 0.76 0.78 0.82 0.76 0.65 0.65 0.67 0.59 0.48 0.42 0.39 0.35 0.31 0.27 0.25 0.24 0.24 0.22"}, "peaks_in_eV_(and_Mb)": {"r²SCAN, whole hole": "534.2 (1.19), 540.5 (0.82)", "r²SCAN, half a hole": "534.2 (1.23), 540.3 (0.95), 542.4 (0.95)", "LAK, whole hole": "534.2 (1.13), 540.5 (0.76), 542.5 (0.66)"}, "edge_eV": {"r²SCAN, whole hole": 532.22, "r²SCAN, half a hole": 532.1, "LAK, whole hole": 532.17}, "mean_energy_eV": {"r²SCAN, whole hole": 538.87, "r²SCAN, half a hole": 539.16, "LAK, whole hole": 538.88}}, {"O": "atom 83", "neighbours_(and_how_many_O_each_metal_has)": "In at 2.14 Å (5 O), In at 2.21 Å (5 O), In at 2.27 Å (5 O), In at 2.31 Å (6 O)", "initial-state_shift_in_r²SCAN_eV": 0.07, "cross-section_in_Mb_at_every_0.5_eV_from_528_eV": {"r²SCAN, whole hole": "0.00 0.00 0.00 0.00 0.01 0.05 0.16 0.37 0.69 1.05 1.20 0.93 0.67 0.56 0.51 0.45 0.46 0.56 0.70 0.73 0.68 0.62 0.58 0.55 0.54 0.53 0.48 0.45 0.42 0.42 0.45 0.43 0.38 0.33 0.30 0.30 0.31 0.32 0.34 0.38 0.37"}, "peaks_in_eV_(and_Mb)": {"r²SCAN, whole hole": "532.9 (1.21), 537.3 (0.73)", "r²SCAN, half a hole": "532.9 (1.26), 537.5 (0.82), 542.7 (0.56)", "LAK, whole hole": "532.8 (1.16), 537.3 (0.70)"}, "edge_eV": {"r²SCAN, whole hole": 531.25, "r²SCAN, half a hole": 531.08, "LAK, whole hole": 531.17}, "mean_energy_eV": {"r²SCAN, whole hole": 538.2, "r²SCAN, half a hole": 538.25, "LAK, whole hole": 538.18}}, {"O": "atom 175", "neighbours_(and_how_many_O_each_metal_has)": "Ga at 1.86 Å (5 O), Ga at 1.92 Å (5 O), In at 2.24 Å (5 O)", "initial-state_shift_in_r²SCAN_eV": -0.15, "cross-section_in_Mb_at_every_0.5_eV_from_528_eV": {"r²SCAN, whole hole": "0.00 0.00 0.00 0.00 0.00 0.01 0.03 0.08 0.19 0.34 0.54 0.76 0.99 1.08 1.09 0.95 0.76 0.73 0.71 0.63 0.57 0.61 0.60 0.57 0.55 0.49 0.47 0.49 0.54 0.58 0.56 0.50 0.49 0.47 0.45 0.43 0.39 0.36 0.33 0.31 0.31"}, "peaks_in_eV_(and_Mb)": {"r²SCAN, whole hole": "534.8 (1.09), 538.7 (0.61), 542.6 (0.58)", "r²SCAN, half a hole": "535.2 (1.22), 542.5 (0.74)", "LAK, whole hole": "534.7 (1.07), 538.8 (0.58), 542.8 (0.57)"}, "edge_eV": {"r²SCAN, whole hole": 532.21, "r²SCAN, half a hole": 532.09, "LAK, whole hole": 532.2}, "mean_energy_eV": {"r²SCAN, whole hole": 538.89, "r²SCAN, half a hole": 539.17, "LAK, whole hole": 538.89}}, {"O": "atom 159", "neighbours_(and_how_many_O_each_metal_has)": "Ga at 1.85 Å (4 O), In at 2.08 Å (6 O), In at 2.16 Å (6 O)", "initial-state_shift_in_r²SCAN_eV": 0.0, "cross-section_in_Mb_at_every_0.5_eV_from_528_eV": {"r²SCAN, whole hole": "0.00 0.00 0.00 0.00 0.00 0.01 0.03 0.10 0.25 0.54 0.88 1.08 1.09 0.84 0.62 0.56 0.56 0.61 0.75 0.89 0.91 0.88 0.83 0.67 0.51 0.43 0.38 0.35 0.31 0.29 0.29 0.29 0.29 0.31 0.33 0.35 0.36 0.37 0.39 0.41 0.40"}, "peaks_in_eV_(and_Mb)": {"r²SCAN, whole hole": "533.7 (1.12), 537.7 (0.92)", "r²SCAN, half a hole": "533.9 (1.14), 538.5 (1.14)", "LAK, whole hole": "533.7 (1.12), 537.7 (0.87)"}, "edge_eV": {"r²SCAN, whole hole": 532.0, "r²SCAN, half a hole": 531.91, "LAK, whole hole": 531.97}, "mean_energy_eV": {"r²SCAN, whole hole": 538.46, "r²SCAN, half a hole": 538.71, "LAK, whole hole": 538.4}}, {"O": "atom 168", "neighbours_(and_how_many_O_each_metal_has)": "In at 2.14 Å (4 O), In at 2.15 Å (5 O), In at 2.29 Å (5 O), In at 2.37 Å (6 O)", "initial-state_shift_in_r²SCAN_eV": 0.83, "cross-section_in_Mb_at_every_0.5_eV_from_528_eV": {"r²SCAN, whole hole": "0.00 0.00 0.00 0.00 0.00 0.02 0.08 0.28 0.82 1.43 1.49 1.14 0.70 0.40 0.32 0.38 0.48 0.55 0.60 0.65 0.61 0.52 0.46 0.46 0.45 0.46 0.44 0.41 0.42 0.47 0.50 0.50 0.51 0.48 0.41 0.34 0.30 0.31 0.32 0.35 0.36"}, "peaks_in_eV_(and_Mb)": {"r²SCAN, whole hole": "532.8 (1.54), 537.6 (0.66), 544.0 (0.51)", "r²SCAN, half a hole": "533.1 (1.68), 537.3 (0.79), 543.8 (0.63)", "LAK, whole hole": "532.7 (1.50), 537.6 (0.62), 542.9 (0.49)"}, "edge_eV": {"r²SCAN, whole hole": 531.46, "r²SCAN, half a hole": 531.27, "LAK, whole hole": 531.4}, "mean_energy_eV": {"r²SCAN, whole hole": 538.18, "r²SCAN, half a hole": 538.17, "LAK, whole hole": 538.14}}, {"O": "atom 164", "neighbours_(and_how_many_O_each_metal_has)": "Ga at 1.97 Å (5 O), Ga at 2.05 Å (6 O), In at 2.33 Å (6 O), In at 2.33 Å (6 O)", "initial-state_shift_in_r²SCAN_eV": -0.39, "cross-section_in_Mb_at_every_0.5_eV_from_528_eV": {"r²SCAN, whole hole": "0.00 0.00 0.00 0.00 0.02 0.05 0.10 0.19 0.33 0.56 0.75 0.79 0.82 0.90 0.94 0.83 0.61 0.54 0.58 0.59 0.55 0.60 0.70 0.84 0.92 0.80 0.68 0.65 0.57 0.49 0.44 0.41 0.38 0.34 0.34 0.35 0.32 0.30 0.27 0.25 0.25"}, "peaks_in_eV_(and_Mb)": {"r²SCAN, whole hole": "534.9 (0.94), 537.3 (0.60), 539.9 (0.92)", "r²SCAN, half a hole": "535.2 (1.01), 539.8 (0.99)", "LAK, whole hole": "535.0 (0.92), 537.3 (0.56), 540.0 (0.87)"}, "edge_eV": {"r²SCAN, whole hole": 531.74, "r²SCAN, half a hole": 531.56, "LAK, whole hole": 531.76}, "mean_energy_eV": {"r²SCAN, whole hole": 538.58, "r²SCAN, half a hole": 538.82, "LAK, whole hole": 538.62}}], "mean_spectrum_of_those_atoms": {"cross-section_in_Mb_at_every_0.5_eV_from_528_eV": {"r²SCAN, whole hole": "0.00 0.00 0.00 0.00 0.01 0.02 0.06 0.17 0.38 0.66 0.86 0.91 0.92 0.88 0.78 0.67 0.61 0.65 0.70 0.73 0.70 0.66 0.63 0.60 0.59 0.57 0.53 0.50 0.48 0.47 0.44 0.40 0.39 0.37 0.36 0.35 0.33 0.32 0.32 0.31 0.31", "r²SCAN, half a hole": "0.00 0.00 0.00 0.01 0.02 0.05 0.11 0.22 0.40 0.65 0.86 0.95 0.94 0.89 0.83 0.77 0.73 0.77 0.84 0.86 0.85 0.81 0.77 0.75 0.73 0.69 0.64 0.62 0.62 0.61 0.56 0.51 0.47 0.45 0.43 0.41 0.39 0.38 0.36 0.35 0.34", "LAK, whole hole": "0.00 0.00 0.00 0.00 0.01 0.02 0.07 0.19 0.40 0.67 0.84 0.88 0.89 0.85 0.77 0.66 0.60 0.63 0.67 0.69 0.66 0.61 0.59 0.57 0.56 0.54 0.51 0.48 0.47 0.46 0.44 0.41 0.38 0.36 0.35 0.35 0.33 0.32 0.31 0.31 0.30"}, "peaks_in_eV_(and_Mb)": {"r²SCAN, whole hole": "533.9 (0.92), 537.4 (0.73)", "r²SCAN, half a hole": "533.7 (0.96), 537.5 (0.86)", "LAK, whole hole": "533.9 (0.89), 537.4 (0.69)"}, "edge_eV": {"r²SCAN, whole hole": 531.72, "r²SCAN, half a hole": 531.6, "LAK, whole hole": 531.68}, "mean_energy_eV": {"r²SCAN, whole hole": 538.48, "r²SCAN, half a hole": 538.67, "LAK, whole hole": 538.47}}, "run_times": ["r²SCAN ground state, with core levels and field gradients, in VASP (180 atoms): 853 s on 16 vCPUs (AMD EPYC).", "r²SCAN single point with a core hole, and its absorption at that density, in VASP, 8 runs (180 atoms): 1,753 to 4,398 s each on 16 vCPUs (AMD EPYC, Intel Xeon).", "r²SCAN single point with half a core hole, and its absorption at that density, in VASP, 8 runs (180 atoms): 1,661 to 3,547 s each on 16 vCPUs (AMD EPYC).", "LAK single point with a core hole, and its absorption at that density, in VASP, 8 runs (180 atoms): 1,959 to 6,177 s each on 16 vCPUs (AMD EPYC, Intel Xeon).", "LAK ground state, with core levels and field gradients, in VASP (180 atoms): 806 s on 16 vCPUs (AMD EPYC)."]}